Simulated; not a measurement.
{"formula": "Na2CrO4·4H2O", "space_group": "P2_1/c", "property": "surface energy and band edges", "of": {"face": "(0 1 0)", "termination": "OH, with H at 0.18 Å beneath it as cut"}, "method": {"name": "r²SCAN on a slab, with HSE06 for the band edges that are marked so", "program": "dft", "known_error": "In our tests on ten faces, ionisation energies were on average 0.4 eV off in HSE06 and 0.8 in r²SCAN, and up to 1.1 and 1.7 too low (MgO), and seven faces' affinities 0.3 and 0.4 eV off on average, and up to 0.9 and 1.2; the surface energy is untested."}, "notes": ["The band edges are the crystal's own, and leave out the face's states in the gap.", "The cut parts a slightly buckled plane of atoms, and a face that ends in the whole plane can have very different values.", "The cut breaks 8.4 Na–O (2.31 to 2.45 Å) bonds per nm², besides 5.6 H···O (1.80 to 1.83 Å) hydrogen bonds, for the two new faces together.", "The slab is bare and stoichiometric. A learned potential (PET-OMat) chose its cut and starting positions, from which r²SCAN relaxed it, with its middle held. A reconstruction may have been missed.", "The remaining notes are on the crystal's structure and ground state.", "In a chromate or an alkali metal's vanadate, the gap in r²SCAN can be too wide, as four were by 15 to 23% in our tests."], "caution": "Some of these results are doubtful; see the notes after them.", "values": {"surface_energy_J_per_m2": 0.3, "ionisation_energy_eV": 7.32, "electron_affinity_eV": 3.79, "ionisation_energy_hse06_eV": 8.08, "electron_affinity_hse06_eV": 3.36, "gap_at_face_eV": 2.79, "filled_surface_states_above_valence_top_eV": 0.62, "empty_surface_states_below_conduction_bottom_eV": 0.12, "tensile_surface_stress_averaged_over_directions_N_per_m": 0.1, "outer_atoms_move_out_from_slab_middle_A": {"O": -0.06, "H": -0.67}}, "structure": {"cell": {"a": 6.145, "b": 11.049, "c": 12.09, "beta": 104.83}, "sites": [["Na", "4e", 0.0218, 0.1777, 0.389], ["Na", "4e", 0.2509, 0.0731, 0.0028], ["Cr", "4e", 0.2367, 0.6017, 0.761], ["O", "4e", 0.1236, 0.5704, 0.6272], ["O", "4e", 0.1461, 0.2435, 0.5806], ["O", "4e", 0.1541, 0.5076, 0.8455], ["O", "4e", 0.1622, 0.7396, 0.7878], ["O", "4e", 0.3001, 0.5939, 0.0671], ["O", "4e", 0.3653, 0.2293, 0.888], ["O", "4e", 0.3839, 0.5558, 0.3781], ["O", "4e", 0.4829, 0.0946, 0.7129], ["H", "4e", 0.0369, 0.2443, 0.6269], ["H", "4e", 0.2511, 0.5628, 0.9888], ["H", "4e", 0.2716, 0.1956, 0.6252], ["H", "4e", 0.3064, 0.6306, 0.3473], ["H", "4e", 0.3673, 0.5247, 0.1143], ["H", "4e", 0.4006, 0.188, 0.8236], ["H", "4e", 0.4005, 0.5098, 0.312], ["H", "4e", 0.484, 0.2096, 0.4106]], "relaxed_in": "r²SCAN", "starting_structure": "a calculated one from the Materials Project", "slab": {"atoms": 152, "thickness_A": 22.1, "surface_cell": {"a": 6.14, "b": 12.09, "gamma": 75.2}}}, "ground_state": {"method": "r²SCAN", "program": "dft", "energy_above_hull_meV_per_atom": 0, "magnetic_order": "none"}, "notes_on_the_results": {"notes": ["Relaxing moves H atoms by up to 2.8 Å, so the values are of a face that has rearranged, and may no longer end as it was cut."]}, "run_times": {"this_property": ["The learned potential PET-OMat, first guess at the structure, which DFT may not use (76 atoms): 12 s on 4 vCPUs (Intel Xeon).", "The learned potential PET-OMat, screening and relaxations of candidate slabs, 5 runs: from 7 s (at most 128 atoms) to 13 min (at most 200 atoms, 6 faces) on 16 vCPUs (Intel Xeon), summing to 26 min.", "r²SCAN relaxation in a fixed cell, 10 runs (cell with vacuum): from 20 s (76 atoms, 6 k-points, 7 steps) to 2.0 min (228 atoms, 3 k-points, 6 steps) on 16 vCPUs, summing to 13 min.", "r²SCAN single point, 18 runs: from 10 s (76 atoms, 2 k-points, cell with vacuum) to 2.8 min (152 atoms, 8 k-points, cell with vacuum) on 16 vCPUs, summing to 14 min.", "r²SCAN single point with band energies, 7 runs: from 10 s (76 atoms, 6 k-points, bands at 1 k-point) to 5.3 min (228 atoms, 8 k-points, bands at 17 k-points, cell with vacuum) on 16 vCPUs (Intel Xeon), summing to 17 min.", "HSE06 single point with band energies (76 atoms, 6 k-points, bands at 2 k-points): 26 s on 32 vCPUs (Intel Xeon).", "HSE06 single point, 5 runs (cell with vacuum): from 36 s (76 atoms, 2 k-points) to 2.2 min (152 atoms, 2 k-points) on 16 vCPUs (Intel Xeon), summing to 6.8 min.", "Together these used 21 vCPU-hours.", "These runs were for 5 cuts of its faces together."]}}